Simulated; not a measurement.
{"formula": "Ag2PdF4", "space_group": "I4/mmm", "property": "electric field gradients and quadrupole couplings", "method": {"name": "r²SCAN", "program": "dft", "known_error": "In our tests on 74 crystals, 83 quadrupole couplings of various elements lay typically 10% from the measured ones, and within 25% four times in five, though small ones can be far off."}, "notes": ["The gradients are for atoms at rest. Vzz is the tensor's principal value of largest size.", "The remaining notes are on the crystal's structure and ground state.", "r²SCAN puts Cu's and Ag's filled d levels too high, so such a compound's gap is typically 1 to 2 eV too narrow, and can close."], "structure": {"cell": {"a": 5.867, "c": 6.097}, "sites": [["Ag", "4d", 0, 0.5, 0.25], ["Pd", "2a", 0, 0, 0], ["F", "8h", 0.2377, 0.2377, 0]], "relaxed_in": "r²SCAN", "starting_structure": "a calculated one from the Alexandria database"}, "values": {"sites": {"Ag": {"Vzz_1e21_V_per_m2": 0.97, "asymmetry": 0.0, "Vzz_axis": "along c"}, "Pd": {"Vzz_1e21_V_per_m2": null}, "F": {"Vzz_1e21_V_per_m2": 11.1, "asymmetry": 0.36}}}, "ground_state": {"method": "r²SCAN", "program": "dft", "energy_above_hull_meV_per_atom": 39, "magnetic_order": "none"}, "notes_on_the_results": {"notes": ["In 10²¹ V/m², Vzz comes out as −24.5 (asymmetry 0.00) at Pd. That isn't given as a value, since it's what is left of large parts that cancel, on which our codes have disagreed.", "By Löwdin's projections, Ag's d orbitals hold 9.97 electrons, and dxy + dx²−y² − (dxz + dyz)/2 − dz² is +0.01, with z along the axis of Vzz. These counts move charge from anions to cations, so they compare only between sites with like neighbours, and to about 0.03 electron. A positive imbalance makes Vzz more positive, but uneven p orbitals, which aren't counted, often outweigh it.", "The remaining notes are on the crystal's structure and ground state.", "The crystal lies 39 meV per atom above another structure of this formula, one built by analogy with a form of Ag₂NiF₄, in space group P2_1/c."]}, "run_times": {"this_property": ["r²SCAN single point with electric field gradients (7 atoms, 7×7×7 k-mesh): 8 s on 4 vCPUs (AMD EPYC).", "r²SCAN single point (7 atoms, 7×7×7 k-mesh): 4 s on 4 vCPUs (AMD EPYC).", "Together these used 48 vCPU-seconds."]}}